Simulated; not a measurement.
{"formula": "Ca5Au5Zn2", "space_group": "C2/m", "property": "Mössbauer parameters", "of": {"nucleus": "197Au"}, "method": {"name": "r²SCAN", "program": "dft", "known_error": "Those of linear gold(I) were 11 to 38% too small, and those of square-planar gold(III) up to 1.9 mm/s off, most of all where the measured one is near zero."}, "notes": ["Spin–orbit coupling is left out, which can move the gradients at and beside Au. In our tests it moved some heavy elements' by next to nothing, and Bi's in Bi₂Se₃ by over half.", "The line was fitted to shifts from −1.47 to +2.45 mm/s, so one outside that range may be further off."], "structure": {"cell": {"a": 15.507, "b": 4.255, "c": 11.273, "beta": 130.23}, "sites": [["Ca", "2a", 0, 0, 0], ["Ca", "4i", 0.0992, 0, 0.4146], ["Ca", "4i", 0.2003, 0, 0.8262], ["Au", "2d", 0, 0.5, 0.5], ["Au", "4i", 0.2619, 0, 0.334], ["Au", "4i", 0.4382, 0, 0.1517], ["Zn", "4i", 0.355, 0, 0.7379]], "relaxed_in": "r²SCAN", "starting_structure": "a calculated one from the Alexandria database"}, "values": {"sites": {"Au1": {"isomer_shift_mm_per_s": null, "quadrupole_splitting_mm_per_s": -3.0, "Vzz_1e21_V_per_m2": -27.2, "asymmetry": 0.49, "Vzz_axis": "towards a neighbouring Au"}, "Au2": {"isomer_shift_mm_per_s": null, "quadrupole_splitting_mm_per_s": 2.67, "Vzz_1e21_V_per_m2": 23.7, "asymmetry": 0.62, "Vzz_axis": "at 88° to its shortest bond (to Zn)"}, "Au3": {"isomer_shift_mm_per_s": null, "quadrupole_splitting_mm_per_s": -1.68, "Vzz_1e21_V_per_m2": -15.8, "asymmetry": 0.17, "Vzz_axis": "towards a neighbouring Zn"}}}, "ground_state": {"method": "r²SCAN", "program": "dft", "energy_above_hull_meV_per_atom": 70, "magnetic_order": "none"}, "notes_on_the_results": {"notes": ["The parameters are for atoms at rest. Velocities are for the γ ray of 77.3 keV. The splitting has the sign of eQVzz, for the ground level's tabulated quadrupole moment Q of +547 mb (Stone, IAEA, INDC(NDS)-0833, 2021). A site's number counts its element's sites in the structure's order.", "At Au1 the isomer shift comes out as +4.51 mm/s.", "At Au2 the isomer shift comes out as +6.09 mm/s.", "At Au3 the isomer shift comes out as +6.51 mm/s.", "By Löwdin's projections in the DFT code, Au1's d orbitals hold 9.74 electrons, and dxy + dx²−y² − (dxz + dyz)/2 − dz² is +0.02, with z along the axis of Vzz; Au2's d orbitals hold 9.72 electrons, and dxy + dx²−y² − (dxz + dyz)/2 − dz² is −0.02, with z along the axis of Vzz; Au3's d orbitals hold 9.73 electrons, and dxy + dx²−y² − (dxz + dyz)/2 − dz² is +0.02, with z along the axis of Vzz. These counts move charge from anions to cations, so they compare only between sites with like neighbours, and to about 0.03 electron. A positive imbalance makes Vzz more positive, but uneven p orbitals, which aren't counted, often outweigh it.", "The isomer shift is against a source in Pt, from the density at the nucleus by a straight line that is fitted to the measured shifts of 12 sites. It misses those by nearly a fifth of their range, so the shift isn't given as a value."]}, "run_times": {"this_property": ["r²SCAN single point with electric field gradients (12 atoms, 756 k-points): 69 s on 16 vCPUs (Intel Xeon).", "r²SCAN single point with electric field gradients on a coarser k-mesh as a check (12 atoms, 375 k-points): 38 s on 4 vCPUs (Intel Xeon).", "r²SCAN single point (12 atoms, 375 k-points): 25 s on 16 vCPUs (AMD EPYC).", "Together these used 28 vCPU-minutes."]}}